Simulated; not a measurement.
{"formula": "AgCdAlTe3", "space_group": "Cm", "property": "point defect", "of": {"defect": "N on Te's site", "site": ["Te", "2a", 0.1602, 0, 0.8833]}, "method": {"name": "HSE06 supercell at one k-point, with the atoms held where r²SCAN+rVV10 left them after a search in PBEsol, and corrected for its size", "program": "VASP 6.6.1, with our DFT code for the band gap and the permittivities, and pydefect 0.10.1 for the correction"}, "notes": ["The remaining notes are on the crystal's structure and ground state.", "r²SCAN+rVV10 puts Cu's and Ag's filled d levels too high, so such a compound's gap is typically 0.6 to 1.1 eV too narrow, and can close."], "caution": "Some of these results are doubtful; see the notes after them.", "structure": {"cell": {"a": 14.828, "b": 4.427, "c": 6.434, "beta": 115.74}, "sites": [["Ag", "2a", 0, 0, 0], ["Cd", "2a", 0.3283, 0, 0.3257], ["Al", "2a", 0.6595, 0, 0.6421], ["Te", "2a", 0.1602, 0, 0.8833], ["Te", "2a", 0.5014, 0, 0.2558], ["Te", "2a", 0.8242, 0, 0.5899]], "relaxed_in": "r²SCAN+rVV10", "starting_structure": "a calculated one, made by putting other elements into a structure from the Materials Project or the Crystallography Open Database and relaxing it with the learned potential PET-OMat"}, "values": {"stable_charges": null, "transition_levels": null}, "ground_state": {"method": "r²SCAN+rVV10", "program": "our DFT code", "energy_above_hull_meV_per_atom": 20, "magnetic_order": "none"}, "notes_on_the_results": {"notes": ["Charges from +1 to −1 were calculated, in a supercell of 48 atoms whose images lie 10.9 Å apart. There, at one mean-value k-point, away from Γ, VASP relaxed twelve defect structures with PBEsol, and then, with r²SCAN+rVV10, the best at each charge that the defect held. A relaxation stops, often at its first step in the second functional, once it is predicted to gain under 4 meV more in the first or 8 meV in the second, and that gain is counted. One that runs out of steps may have up to 50 meV left. The size correction (after Kumagai and Oba) uses a static permittivity of 9.8 to 10.3 by axis. Of three sites it is on the one that is lowest at a charge of −1, by 0.37 and 0.59 eV in PBEsol. Its other charges were started only there, and on another site its levels may differ.", "VASP then ran HSE06 on two of the defect's structures and on the perfect cell, with the atoms held. Those are the states that were stable in r²SCAN or might become so, and the hybrid hasn't tested any other charge. The valence-band top is the perfect cell's highest level, moved by r²SCAN's step from its k-point to the true top, and the gap of 1.3 eV is HSE06's by our DFT code. These values leave out spin–orbit coupling, which narrows the ground state's gap by 0.07 eV.", "Its levels in HSE06 aren't settled, since not every run finished soundly.", "Counting from the valence-band top, the study from r²SCAN+rVV10's energies, in the same gap, has (0/−1) not settled.", "These further numbers aren't settled. HSE06 has only a state at a charge of −1, and so no level."], "on_the_method": {"known_error": "Only two deep acceptors' levels were checked, which were 0.06 and 0.13 eV deeper than measured."}}, "run_times": {"this_property": ["Our DFT code, r²SCAN single point, 2 runs (6 atoms): 5 s (48 k-points) and 29 s (192 k-points) on 4 vCPUs.", "Our DFT code, r²SCAN single point with band energies (6 atoms, 135 k-points, bands at 164 k-points): 17 s on 16 vCPUs (Intel Xeon).", "Our DFT code, r²SCAN single point with band energies (6 atoms, 135 k-points, bands at 21 k-points): 22 s on 4 vCPUs (Intel Xeon Platinum 8488C).", "Our DFT code, HSE06 single point with band energies (6 atoms, 72 k-points, bands at 2 k-points): 77 s on 16 vCPUs (AMD EPYC).", "Our DFT code, HSE06 single point (6 atoms, 72 k-points): 59 s on 16 vCPUs (AMD EPYC).", "Our DFT code, r²SCAN single point with band energies (6 atoms, 135 k-points, bands at 4 k-points): 14 s on 4 vCPUs (AMD EPYC).", "Our DFT code, r²SCAN DFPT Γ-point phonons, permittivity and Born charges with their ground state (6 atoms, 135 k-points, further k-points of its own for the field's response): 66 s on 16 vCPUs (AMD EPYC).", "pydefect, finite-size charge corrections, 15 runs: 1 to 4 s each on 4 vCPUs (AMD EPYC), summing to 33 s.", "Its runs, timed or not, include those on the perfect crystal, and the semilocal search for the defect's structures."]}}